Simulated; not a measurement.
{"series": "Defects on Zr's site in monoclinic ZrO2, at a charge of −1, as scatterers of heat", "what_changes": "the guest", "about": "These values are gathered from the members' own records, and the series may have further members that aren't given here. A pair of members is compared in the methods that have both. The methods disagree on it if two put it in opposite orders, each by more than any stated margin, and it's otherwise too close to tell if one is within that margin. Signs are counted likewise. A percentage is null where the mean size is within the margin. Agreement between methods doesn't show that they're right.", "quantities": [{"quantity": "the thermal resistivity that 1e20 defects per cm³ add at 300 K, in m K/kW", "methods_and_checks": ["Each value is from VASP's force constants in that method, our T-matrix for one defect, and phono3py's Boltzmann equation, with our own sum over the three lowest branches. HSE06 and PBEsol take part of their force constants from r²SCAN, so the three aren't independent. Scattering by free carriers is left out, and for dopants that give them the measured added resistivity is typically four times r²SCAN's. For other impurities r²SCAN's is typically off by a factor of 1.6, either way. Both missed our pass mark of 1.5. Defects nearly always lower the conductivity, so the tally of signs says little here."], "members": [{"member": "B", "note": "In r²SCAN the guest has moved 1.3 Å off the site of the Zr that it replaces, so it isn't a plain substitution, and is more like an interstitial beside a vacancy.", "r²SCAN": 25.8, "HSE06": 24.9, "PBEsol": 25.5}, {"member": "Al", "r²SCAN": 11.7, "HSE06": 12.6, "PBEsol": 11.0}, {"member": "Fe", "r²SCAN": 15.3, "HSE06": 14.5, "PBEsol": 14.1}, {"member": "Ga", "r²SCAN": 13.4, "HSE06": 15.2, "PBEsol": 14.1}, {"member": "As", "r²SCAN": 9.5, "HSE06": 9.23, "PBEsol": 8.3}, {"member": "In", "r²SCAN": 5.84, "HSE06": 6.21, "PBEsol": 6.2}], "agreement": {"all methods": {"on_each_member's_sign": {"agree": 6, "disagree": 0}, "on_each_pair's_order": {"agree": 14, "disagree": 1}}, "HSE06 against r²SCAN": {"on_each_member's_sign": {"agree": 6, "disagree": 0}, "on_each_pair's_order": {"agree": 14, "disagree": 1}, "mean_difference": 0.183, "mean_absolute_difference_as_percent_of_the_mean_size": 6.2, "mean_absolute_difference_in_changes_between_members_as_percent_of_their_mean_size": 16.2}, "PBEsol against r²SCAN": {"on_each_member's_sign": {"agree": 6, "disagree": 0}, "on_each_pair's_order": {"agree": 14, "disagree": 0, "too_close_to_tell": 1}, "mean_difference": -0.39, "mean_absolute_difference_as_percent_of_the_mean_size": 5.5, "mean_absolute_difference_in_changes_between_members_as_percent_of_their_mean_size": 12.3}}}, {"quantity": "the fall in the conductivity, as a mean over directions, at 300 K with 1e20 defects per cm³, in per cent", "methods_and_checks": ["Each value is from VASP's force constants in that method, our T-matrix for one defect, and phono3py's Boltzmann equation, with our own sum over the three lowest branches. HSE06 and PBEsol take part of their force constants from r²SCAN, so the three aren't independent. Scattering by free carriers is left out, and for dopants that give them the measured added resistivity is typically four times r²SCAN's. For other impurities r²SCAN's is typically off by a factor of 1.6, either way. Both missed our pass mark of 1.5. Defects nearly always lower the conductivity, so the tally of signs says little here."], "members": [{"member": "B", "note": "In r²SCAN the guest has moved 1.3 Å off the site of the Zr that it replaces, so it isn't a plain substitution, and is more like an interstitial beside a vacancy.", "r²SCAN": 21.9, "HSE06": 21.0, "PBEsol": 21.7}, {"member": "Al", "r²SCAN": 11.3, "HSE06": 11.9, "PBEsol": 10.7}, {"member": "Fe", "r²SCAN": 14.3, "HSE06": 13.4, "PBEsol": 13.3}, {"member": "Ga", "r²SCAN": 12.7, "HSE06": 14.0, "PBEsol": 13.3}, {"member": "As", "r²SCAN": 9.4, "HSE06": 9.0, "PBEsol": 8.3}, {"member": "In", "r²SCAN": 6.0, "HSE06": 6.2, "PBEsol": 6.3}], "agreement": {"margin": 1.0, "all methods": {"on_each_member's_sign": {"agree": 6, "disagree": 0}, "on_each_pair's_order": {"agree": 14, "disagree": 0, "too_close_to_tell": 1}}, "HSE06 against r²SCAN": {"on_each_member's_sign": {"agree": 6, "disagree": 0}, "on_each_pair's_order": {"agree": 14, "disagree": 0, "too_close_to_tell": 1}, "mean_difference": -0.0167, "mean_absolute_difference_as_percent_of_the_mean_size": 5.7, "mean_absolute_difference_in_changes_between_members_as_percent_of_their_mean_size": 16.8}, "PBEsol against r²SCAN": {"on_each_member's_sign": {"agree": 6, "disagree": 0}, "on_each_pair's_order": {"agree": 14, "disagree": 0, "too_close_to_tell": 1}, "mean_difference": -0.333, "mean_absolute_difference_as_percent_of_the_mean_size": 5.0, "mean_absolute_difference_in_changes_between_members_as_percent_of_their_mean_size": 13.4}}}, {"quantity": "the guest's mean stiffness against being moved alone, as a change in per cent from that of the atom that it replaces", "methods_and_checks": ["Each value is from VASP's force constants in that method, our T-matrix for one defect, and phono3py's Boltzmann equation, with our own sum over the three lowest branches. HSE06 and PBEsol take part of their force constants from r²SCAN, so the three aren't independent. Scattering by free carriers is left out, and for dopants that give them the measured added resistivity is typically four times r²SCAN's. For other impurities r²SCAN's is typically off by a factor of 1.6, either way. Both missed our pass mark of 1.5."], "members": [{"member": "B", "note": "In r²SCAN the guest has moved 1.3 Å off the site of the Zr that it replaces, so it isn't a plain substitution, and is more like an interstitial beside a vacancy.", "r²SCAN": 59.0, "HSE06": 64.0, "PBEsol": 59.0}, {"member": "Al", "r²SCAN": -46.0, "HSE06": -47.0, "PBEsol": -47.0}, {"member": "Fe", "r²SCAN": -51.0, "HSE06": -49.0, "PBEsol": -53.0}, {"member": "Ga", "r²SCAN": -46.0, "HSE06": -47.0, "PBEsol": -49.0}, {"member": "As", "r²SCAN": -7.0, "HSE06": -4.0, "PBEsol": -20.0}, {"member": "In", "r²SCAN": -28.0, "HSE06": -29.0, "PBEsol": -29.0}], "agreement": {"margin": 2.0, "all methods": {"on_each_member's_sign": {"agree": 6, "disagree": 0}, "on_each_pair's_order": {"agree": 12, "disagree": 0, "too_close_to_tell": 3}}, "HSE06 against r²SCAN": {"on_each_member's_sign": {"agree": 6, "disagree": 0}, "on_each_pair's_order": {"agree": 12, "disagree": 0, "too_close_to_tell": 3}, "mean_difference": 1.17, "mean_absolute_difference_as_percent_of_the_mean_size": 5.5, "mean_absolute_difference_in_changes_between_members_as_percent_of_their_mean_size": 6.6}, "PBEsol against r²SCAN": {"on_each_member's_sign": {"agree": 6, "disagree": 0}, "on_each_pair's_order": {"agree": 14, "disagree": 0, "too_close_to_tell": 1}, "mean_difference": -3.33, "mean_absolute_difference_as_percent_of_the_mean_size": 8.4, "mean_absolute_difference_in_changes_between_members_as_percent_of_their_mean_size": 10.5}}}]}